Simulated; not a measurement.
{"formula": "NdN", "space_group": "Fm-3m", "property": "formation and cohesive energy", "units": {"formation energy": "eV per atom"}, "notes": ["The measured volume is a single paper's, mostly at room temperature, and other papers' can differ from it by 1 or 2%.", "These energies are for 0 K, without zero-point motion, and without spin–orbit coupling unless their method names it.", "The starting structure is a measured one from the Crystallography Open Database, with 2 atoms in the primitive cell.", "Our PAW files hold the 4f electrons of Nd in the core, as those of a trivalent ion, so its 4f moments and levels are left out unless a method treats that shell by name.", "A method without structure_from relaxed the crystal itself. Its time sums all of its runs on this crystal, with any search of magnetic orders. A method with structure_from starts from that ground state, whose runs its time leaves out, and so does one with relaxed_again_from, which then relaxes the crystal by its own method. Runs on elements and free atoms, which many crystals share, are mostly left out too. Machines differ, so like runs' times can differ severalfold. K-points are counted before symmetry."], "calculated": {"the local density approximation": [{"method": "LDA", "program": "our DFT code", "notes": ["Its PAW files were made for PBE, and in tests two programs' LDA formation energies typically differed by 0.01 eV per atom, and by 0.02 in oxides."], "values": {"formation energy": -1.615}, "vCPU_hours": 0.022, "longest_run": "Our DFT code, LDA relaxation (2 atoms, 19×19×19 k-mesh, 4 steps): 6 s on 4 vCPUs (AMD EPYC)"}], "GGAs": [{"method": "AM05", "program": "VASP 6.6.1", "notes": ["H₂ and N₂ may have been run in smaller boxes in this functional, which moves their energies by about 4 and 3 meV per atom."], "values": {"formation energy": -1.354}}, {"method": "BLYP", "program": "our DFT code", "values": {"formation energy": -1.343}, "vCPU_hours": 0.021, "longest_run": "Our DFT code, BLYP relaxation (2 atoms, 18×18×18 k-mesh, 4 steps): 5 s on 4 vCPUs (AMD EPYC)"}, {"method": "PBE", "program": "VASP 6.6.1", "values": {"formation energy": -1.337}}, {"method": "PBE", "program": "our DFT code", "values": {"formation energy": -1.319}, "vCPU_hours": 0.022, "longest_run": "Our DFT code, PBE relaxation (2 atoms, 14×14×14 k-mesh, 5 steps): 4 s on 4 vCPUs (AMD EPYC)"}, {"method": "PBEsol", "program": "our DFT code", "values": {"formation energy": -1.443}, "vCPU_hours": 0.018, "longest_run": "Our DFT code, PBEsol relaxation (2 atoms, 14×14×14 k-mesh, 4 steps): 3 s on 4 vCPUs (AMD EPYC)"}, {"method": "PBEsol", "program": "VASP 6.6.1", "values": {"formation energy": -1.468}}, {"method": "revPBE", "program": "our DFT code", "values": {"formation energy": -1.193}, "vCPU_hours": 0.022, "longest_run": "Our DFT code, revPBE relaxation (2 atoms, 18×18×18 k-mesh, 4 steps): 6 s on 4 vCPUs (AMD EPYC)"}, {"method": "RPBE", "program": "our DFT code", "values": {"formation energy": -1.175}, "vCPU_hours": 0.022, "longest_run": "Our DFT code, RPBE relaxation (2 atoms, 18×18×18 k-mesh, 4 steps): 5 s on 4 vCPUs (AMD EPYC)"}], "GGAs with dispersion forces": [{"method": "BEEF-vdW", "program": "VASP 6.6.1", "values": {"formation energy": -1.332}}, {"method": "optB86b-vdW", "program": "VASP 6.6.1", "values": {"formation energy": -1.553}}, {"method": "optB88-vdW", "program": "VASP 6.6.1", "values": {"formation energy": -1.586}}, {"method": "PBE+D3", "program": "our DFT code", "values": {"formation energy": -1.446}, "vCPU_hours": 0.023, "longest_run": "Our DFT code, PBE+D3 relaxation (2 atoms, 14×14×14 k-mesh, 5 steps): 4 s on 4 vCPUs (AMD EPYC)"}, {"method": "rev-vdW-DF2", "program": "VASP 6.6.1", "values": {"formation energy": -1.529}}, {"method": "revPBE+D3", "program": "our DFT code", "values": {"formation energy": -1.434}, "vCPU_hours": 0.023, "longest_run": "Our DFT code, revPBE+D3 relaxation (2 atoms, 18×18×18 k-mesh, 4 steps): 5 s on 4 vCPUs (AMD EPYC)"}, {"method": "rVV10", "program": "VASP 6.6.1", "values": {"formation energy": -1.463}}, {"method": "vdW-DF-cx", "program": "VASP 6.6.1", "values": {"formation energy": -1.539}}, {"method": "vdW-DF2", "program": "VASP 6.6.1", "values": {"formation energy": -1.483}}, {"method": "vdW-DF3-opt2", "program": "VASP 6.6.1", "values": {"formation energy": -1.559}}], "meta-GGAs": [{"method": "LAK", "program": "VASP 6.6.1", "values": {"formation energy": -1.482}}, {"method": "MS2", "program": "VASP 6.6.1", "values": {"formation energy": -1.412}}, {"method": "revTPSS", "program": "VASP 6.6.1", "notes": ["In our tests this functional took one or more elements, which it isn't run on, to energies that seem too low by over 0.1 eV per atom. A compound could do the same."], "values": {"formation energy": -1.428}}, {"method": "r²SCAN", "program": "our DFT code", "values": {"formation energy": -1.591}, "vCPU_hours": 0.068, "longest_run": "Our DFT code, r²SCAN single point with band energies (2 atoms, 9×9×9 k-mesh, bands at 3 k-points): 11 s on 4 vCPUs (Intel Xeon)"}, {"method": "r²SCAN", "program": "VASP 6.6.1", "values": {"formation energy": -1.596}}, {"method": "r²SCAN+D3", "program": "our DFT code", "values": {"formation energy": -1.654}, "vCPU_hours": 0.037, "longest_run": "Our DFT code, r²SCAN+D3 single point (2 atoms, 7×7×7 k-mesh, spin-polarised): 4 s on 4 vCPUs (AMD EPYC)"}, {"method": "r²SCAN+D4", "program": "our DFT code", "values": {"formation energy": -1.658}, "vCPU_hours": 0.038, "longest_run": "Our DFT code, r²SCAN+D4 single point (2 atoms, 7×7×7 k-mesh, spin-polarised): 4 s on 4 vCPUs (AMD EPYC)"}, {"method": "r²SCAN+rVV10", "program": "our DFT code", "values": {"formation energy": -1.666}, "vCPU_hours": 0.048, "longest_run": "Our DFT code, r²SCAN+rVV10 relaxation (2 atoms, 14×14×14 k-mesh, 4 steps): 5 s on 4 vCPUs (AMD EPYC)"}, {"method": "r²SCAN-L", "program": "VASP 6.6.1", "notes": ["In our tests this functional took one or more elements, which it isn't run on, to energies that seem too low by over 0.1 eV per atom. A compound could do the same."], "values": {"formation energy": -1.525}}, {"method": "SCAN", "program": "VASP 6.6.1", "values": {"formation energy": -1.599}}], "hybrid functionals": [{"method": "B3LYP", "program": "our DFT code", "values": {"formation energy": -1.485}, "vCPU_hours": 0.22, "longest_run": "Our DFT code, B3LYP relaxation (2 atoms, 6×6×6 k-mesh, 5 steps): 19 s on 16 vCPUs (AMD EPYC)"}, {"method": "HSE06", "program": "our DFT code", "values": {"formation energy": -1.433}, "vCPU_hours": 0.32, "longest_run": "Our DFT code, HSE06 relaxation (2 atoms, 6×6×6 k-mesh, 4 steps): 25 s on 16 vCPUs (AMD EPYC)"}, {"method": "HSE06+D3", "program": "our DFT code", "values": {"formation energy": -1.59}, "vCPU_hours": 2.0, "longest_run": "Our DFT code, HSE06+D3 relaxation (2 atoms, 11×11×11 k-mesh, 5 steps): 6.9 min on 16 vCPUs (Intel Xeon)"}, {"method": "HSEsol", "program": "our DFT code", "values": {"formation energy": -1.531}, "vCPU_hours": 0.28, "longest_run": "Our DFT code, HSEsol relaxation (2 atoms, 6×6×6 k-mesh, 5 steps): 22 s on 16 vCPUs (AMD EPYC)"}, {"method": "PBE0", "program": "our DFT code", "values": {"formation energy": -1.465}, "vCPU_hours": 0.23, "longest_run": "Our DFT code, PBE0 relaxation (2 atoms, 6×6×6 k-mesh, 4 steps): 19 s on 16 vCPUs (AMD EPYC)"}, {"method": "r²SCAN0", "program": "our DFT code", "values": {"formation energy": -1.652}, "vCPU_hours": 0.25, "longest_run": "Our DFT code, r²SCAN0 relaxation (2 atoms, 6×6×6 k-mesh, 4 steps): 27 s on 16 vCPUs (AMD EPYC)"}, {"method": "r²SCANh", "program": "our DFT code", "values": {"formation energy": -1.614}, "vCPU_hours": 0.29, "longest_run": "Our DFT code, r²SCANh single point with band energies (2 atoms, 432 k-points, bands at 4 k-points): 21 s on 16 vCPUs (Intel Xeon)"}]}, "without_a_value": [{"methods": ["HSE06 in VASP"], "why": "Our set-up doesn't run it."}, {"methods": ["r²SCAN in ABINIT"], "why": "Our set-up doesn't run it."}, {"methods": ["OFR2 in VASP"], "why": "Our set-up doesn't run it."}]}